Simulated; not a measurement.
{"formula": "Mn3O4F2", "space_group": "Cm", "property": "effective masses", "method": {"name": "r²SCAN+U without spin–orbit coupling or phonons, as the bare bands' conductivity masses, averaged over each edge's carriers at 300 K", "program": "The DFT code and BoltzTraP2 26.3.1"}, "notes": ["A carrier's mass is the harmonic mean over directions.", "The distance to the next band is the least at one k-point, among the states within 0.1 eV of the edge.", "The moments are held in their order, which a real crystal may have lost at 300 K. Another order, even of nearly the same energy, can halve or double a heavy mass.", "These masses can depend strongly on the U, and with the same U two codes differed by a quarter in one of our tests. Real carriers in such a crystal may hop as small polarons, which are left out.", "The remaining notes are on the crystal's structure and ground state.", "In our tests on oxides, the gap in r²SCAN with a U missed measured ones by 0.5 eV on average, and was about as often too wide as too narrow.", "r²SCAN+U can choose the wrong magnetic order, or give one to a crystal that really has none."], "caution": "Some of these results are doubtful; see the notes after them.", "values": {"electron_mass_mₑ": 4.8, "electron_masses_by_direction_mₑ": {"along b": 3.4, "at 4° from the normal to the ab plane": 5.9, "at 4° from a": 6.2}, "electron_density_of_states_mass_mₑ": 4.9, "effective_density_of_conduction_states_at_300_K_per_cm3": 2.8e+20, "distance_to_the_next_conduction_band_of_its_spin_eV": 0.25, "hole_mass_mₑ": 6.4, "hole_masses_by_direction_mₑ": {"at 13° from c": 4.3, "along b": 5.6, "at 13° from the normal to the bc plane": 18}, "hole_density_of_states_mass_mₑ": 9.6, "effective_density_of_valence_states_at_300_K_per_cm3": 7.5e+20, "distance_to_the_next_valence_band_of_its_spin_eV": 0.08}, "structure": {"cell": {"a": 9.235, "b": 6.164, "c": 7.378, "beta": 116.57}, "sites": [["Mn", "2a", 0, 0, 0], ["Mn", "2a", -0.0049, 0, 0.4891], ["Mn", "2a", 0.3147, 0, 0.3435], ["Mn", "2a", 0.3321, 0, 0.817], ["Mn", "2a", 0.6505, 0, 0.6711], ["Mn", "2a", 0.6561, 0, 0.1672], ["O", "2a", 0.1059, 0, 0.2839], ["O", "2a", 0.4133, 0, 0.6226], ["O", "4b", 0.1611, 0.1968, 0.6691], ["O", "4b", 0.3233, 0.3025, 0.3315], ["O", "4b", 0.492, 0.1945, 0.9877], ["F", "2a", 0.2485, 0, 0.0409], ["F", "2a", 0.5391, 0, 0.374], ["F", "2a", 0.7596, 0, 0.9603], ["F", "2a", 0.8881, 0, 0.7084]], "relaxed_in": "r²SCAN+U (U = 1.7 eV on Mn)", "starting_structure": "a calculated one from the Materials Project"}, "ground_state": {"method": "r²SCAN+U", "program": "dft", "energy_above_hull_meV_per_atom": 42, "magnetic_order": "antiferromagnetic"}, "notes_on_the_results": {"notes": ["The gap of these bands, 1.04 eV, is well under HSE06's, 2.21, but HSE06 can overstate the gaps of such compounds, so either may be the nearer.", "The magnetic cell is twice as large as the crystal's primitive cell. That folds the bands, so the next band can be the same one, brought from another wavevector.", "The remaining notes are on the crystal's structure and ground state.", "Another structure of this formula, one from the Materials Project in space group P-1, lies 6 meV per atom below the crystal."], "on_the_method": {"known_error": "We have no test on magnets or on bands as narrow as its electrons' and holes', whose masses depend strongly on the functional and the U, and whose real carriers often hop as small polarons."}}, "run_times": {"this_property": ["r²SCAN+U single point with band energies, 6 runs (36 atoms, 108 k-points, spin-polarised): from 41 s (bands at 50 k-points) to 8.1 min (bands at 320 k-points) on 16 vCPUs, summing to 20 min.", "BoltzTraP2, band interpolation and Boltzmann transport (36 atoms, 12 bands, 318 irreducible k-points): 8 s on 4 vCPUs (Intel Xeon).", "Together these used 5.4 vCPU-hours."]}}